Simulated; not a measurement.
{"formula": "Sb2Se3", "space_group": "C2/m", "property": "point defect", "of": {"defect": "F on Se's site", "site": ["Se", "4i", 0.1245, 0, 0.9616]}, "method": {"name": "DD-RSH-CAM supercell at one k-point, with the atoms held where r²SCAN+rVV10 left them after a search in PBEsol, and corrected for its size", "program": "VASP 6.6.1, with our DFT code for the band gap and the permittivities, our DFT code for the step to the valence-band top, and pydefect 0.10.1 for the correction", "known_error": "Seventeen donors' levels were 0.19 eV from measured ones on average, but the six deeper than 0.1 eV were 0.4 off and the worst 1.7. Any check of this hybrid's levels against measurement, here or in the notes, used r²SCAN's step from the supercell's highest filled level to the valence-band top. None was repeated with the hybrid's own step, which is used here. That step is calculated in our DFT code, and is taken to be the same in VASP."}, "notes": ["Charges from +1 to −1 were calculated, in a supercell of 50 atoms whose images lie 9.9 Å apart. There, at one mean-value k-point, away from Γ, VASP relaxed 13 defect structures with PBEsol, and then, with r²SCAN+rVV10, the best at each charge that the defect held. A relaxation stops, often at its first step in the second functional, once it is predicted to gain under 4 meV more in the first or 8 meV in the second, and that gain is counted. One that runs out of steps may have up to 50 meV left. The size correction (after Kumagai and Oba) uses a static permittivity of 19 to 121 by axis. Of three sites it is on the one that is lowest at a charge of +1, by 0.02 and 0.04 eV in PBEsol. Its other charges were started only there, and on another site its levels may differ.", "Only the nearest neighbours are listed, so longer bonds may be left out.", "The remaining notes are on the crystal's structure and ground state.", "Without spin–orbit coupling, a narrow gap in r²SCAN+rVV10 of a compound of Sb, Te, Hg or Tl can be too wide as well as too narrow."], "caution": "The crystal's structure or ground state is in some doubt; see the notes after the results.", "structure": {"cell": {"a": 14.096, "b": 4, "c": 9.913, "beta": 96.68}, "sites": [["Sb", "4i", 0.1142, 0, 0.4524], ["Sb", "4i", 0.3044, 0, 0.8632], ["Se", "4i", 0.1245, 0, 0.9616], ["Se", "4i", 0.2761, 0, 0.3452], ["Se", "4i", 0.4689, 0, 0.7088]], "relaxed_in": "r²SCAN+rVV10", "starting_structure": "a guess, made by putting other elements into another crystal's structure, and relaxing or resizing it with learned potentials"}, "values": {"host_band_gap_eV": 0.73, "stable_charges": [1, -1], "transition_levels": [{"charges": "+1/-1", "above_valence_band_eV": 0.61, "below_conduction_band_eV": 0.12}]}, "ground_state": {"method": "r²SCAN+rVV10", "program": "our DFT code", "energy_above_hull_meV_per_atom": 16, "magnetic_order": "none"}, "notes_on_the_results": {"notes": ["VASP then ran DD-RSH-CAM on two of the defect's structures and on the perfect cell, with the atoms held. Those are the states that were stable in r²SCAN or might become so, and the hybrid hasn't tested any other charge. The valence-band top is the perfect cell's highest level, moved by DD-RSH-CAM's own step from its k-point to the true top, and the gap of 0.7 eV is DD-RSH-CAM's by our DFT code. These values leave out spin–orbit coupling, which narrows the ground state's gap by 0.07 eV. The step from the perfect cell's highest filled level to the valence-band top is 0.29 eV, by two DD-RSH-CAM runs in our DFT code on r²SCAN+rVV10's structures: the perfect supercell at its one k-point, and the crystal's own cell on a k-mesh. Having only one k-point shifts that level, usually downwards through the exact exchange, and counting the step from it cancels that error. DD-RSH-CAM's share of exact exchange falls from 100% at short range to 6% at long range, which is the inverse of the crystal's electronic permittivity, and is half way between at 0.4 Å.", "As the Fermi level rises through the gap, the defect's charge goes from +1 to −1. (+1/−1) lies 0.61 eV above the valence-band top and 0.12 eV below the conduction-band bottom. It takes more than one electron at once (negative U), and there the charge 0 lies 0.12 eV higher by a hydrogen-like estimate.", "Counting from the valence-band top, the study from r²SCAN+rVV10's energies, in HSE06's gap of 0.8 eV, has (+1/−1) at 0.64 eV. That puts (+1/−1) 0.20 eV below HSE06's conduction-band bottom.", "At a charge of +1, it has 3 Sb at 2.39 to 2.47 Å, where Se had 3 Sb at 2.76 to 2.82 Å, and lies 0.8 Å off the site. At a charge of −1, it has 2 Sb at 2.07 to 2.62 Å, where Se had 3 Sb at 2.76 to 2.82 Å (of which 1 Sb is now 3.69 Å away), and lies 1.2 Å off the site.", "The remaining notes are on the crystal's structure and ground state.", "The crystal lies 16 meV per atom above another structure of this formula, a measured one (COD 1537807) in space group Pnma, whose strongest bonds, judged by their lengths, form chains."]}, "run_times": {"this_property": ["Our DFT code, r²SCAN DFPT permittivity and Born charges with their ground state (10 atoms, 144 k-points, further k-points of its own for the field's response): 1.7 min on 16 vCPUs (AMD EPYC).", "Our DFT code, RPA@r²SCAN dielectric matrix at one q-point with its ground state (10 atoms, 3 k-points, 1,158 empty bands, 150 eV screening cutoff): 29 s on 16 vCPUs (AMD EPYC).", "Our DFT code, DD-RSH-CAM single point (10 atoms, 60 k-points): 1.8 min on 16 vCPUs (AMD EPYC).", "Our DFT code, DD-RSH-CAM's screened stand-in single point with band energies (10 atoms, 60 k-points, bands at 7 k-points): 3.9 min on 16 vCPUs (AMD EPYC).", "Our DFT code, r²SCAN single point, 2 runs (10 atoms): 9 s (40 k-points) and 14 s (144 k-points) on 4 vCPUs (AMD EPYC).", "Our DFT code, r²SCAN single point with band energies (10 atoms, 96 k-points, bands at 141 k-points): 16 s on 16 vCPUs (AMD EPYC).", "Our DFT code, r²SCAN single point with band energies, 4 runs (10 atoms): from 12 s (96 k-points, bands at 10 k-points) to 18 s (96 k-points, bands at 39 k-points) on 4 vCPUs (AMD EPYC), summing to 61 s.", "Our DFT code, HSE06 single point with band energies (10 atoms, 60 k-points, bands at 7 k-points): 3.3 min on 16 vCPUs (AMD EPYC).", "Our DFT code, r²SCAN DFPT Γ-point phonons, permittivity and Born charges with their ground state (10 atoms, 144 k-points, further k-points of its own for the field's response): 2.8 min on 16 vCPUs (AMD EPYC).", "pydefect, finite-size charge corrections, 14 runs: 2 to 3 s each on 4 vCPUs, summing to 33 s.", "Our DFT code, DD-RSH-CAM single point of the perfect supercell for the step to the valence-band top (50 atoms, 1 k-point): 53 s on 16 vCPUs (Intel Xeon).", "Our DFT code, DD-RSH-CAM single point with band edges for the step to the valence-band top (10 atoms, 84 k-points): 35 s on 16 vCPUs (Intel Xeon).", "Its runs, timed or not, include those on the perfect crystal, and the semilocal search for the defect's structures."]}}